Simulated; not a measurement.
{"formula": "SrNi5P3", "space_group": "Cmcm", "property": "optical response and colour of a metal", "method": {"name": "r²SCAN", "program": "dft", "known_error": "In our tests on 21 metals, its reflectance near 633 nm missed the measured one by 4 percentage points in the median, but by 19 to 28 in copper, TiN and AuAl₂, and in an earlier test by 38 in VN."}, "notes": ["The spectrum is that of independent particles, without local fields or spin–orbit coupling. The free electrons' damping isn't calculated, but taken as 0.1 eV. The transitions between bands are smeared by 0.1 eV, and their lifetimes, which would smooth peaks and dips, are left out.", "A reflectance is a flat surface's at normal incidence, and the colour is that of its mirror reflection in daylight. They and ε are means over polarisations. The film is free-standing and has that mean ε, and the sunlight is AM1.5G. The sphere is far smaller than the wavelength, and a value for a range is a mean over photon energy.", "The lowest plasmon is taken as the first energy at which ε₁ rises through zero with an ε₂ under 2, or under 5 if that zero is sharp. The strongest peak of energy loss can lie far higher. Over 8 eV ε₁ often grazes zero, so the plasmon can be many eV wide, and another zero could have counted. Its energy hasn't been tested against measurement."], "values": {"unscreened_plasma_energy_of_free_electrons_eV": 2.65, "least_unscreened_plasma_energy_over_polarisations_eV": 2.17, "polarisation_of_plasmon_and_onset": "along a", "lowest_plasmon_eV": 17.58, "interband_onset_eV": null, "reflectance_percent": {"450 nm": 46, "550 nm": 56, "633 nm": 53, "650 nm": 53}, "permittivity_at_633_nm": {"ε1": -0.98, "ε2": 18}, "interband_ε2": {"0.5 eV": 61, "0.75 eV": 36, "1 eV": 31, "1.25 eV": 27, "1.5 eV": 24, "2 eV": 18, "3 eV": 7.8, "5 eV": 6.3}, "plasmonic_quality_−ε1/ε2_at_633_nm": 0.05, "colour_CIELAB": {"L*": 79, "a*": -3, "b*": 9, "C*": 10}, "sunlight_absorbed_by_an_opaque_piece_percent": 45, "daylight_through_a_10_nm_film_percent": 29, "width_of_hyperbolic_range_eV": 0.0, "absorption_of_a_small_sphere_in_water_um2_per_um3": {"400 to 700 nm": 23, "700 to 1350 nm": 5.8}, "mean_interband_ε2_from_800_to_2500_nm": 33}, "structure": {"cell": {"a": 3.587, "b": 11.677, "c": 11.522}, "sites": [["Sr", "4c", 0, 0.1627, 0.25], ["Ni", "4a", 0, 0, 0], ["Ni", "8f", 0, 0.1975, 0.5676], ["Ni", "8f", 0, 0.4506, 0.1449], ["P", "4c", 0, 0.8855, 0.25], ["P", "8f", 0, 0.381, 0.5365]], "relaxed_in": "r²SCAN", "starting_structure": "a calculated one from the Materials Project"}, "ground_state": {"method": "r²SCAN", "program": "dft", "energy_above_hull_meV_per_atom": 0, "magnetic_order": "none"}, "notes_on_the_results": {"notes": ["The free electrons' plasma energy is 2.65 eV (3.2 along a, 2.2 along b and 2.4 along c). The plasmon is given for light polarised along a, where the crystal conducts best. That polarisation's ε₁ first rises through zero at 1.12 eV, but with an ε₂ of 21 that is too damped to count as a plasmon. The lowest zero that is sharp, or has little loss, is the plasmon at 17.58 eV.", "For light polarised along a, the ε₂ of the transitions between bands is already over 1 at 0.3 eV, the lowest energy that is looked at, so no onset is given. A clear window, in which it stays under 1 just above the plasmon, is looked for only where the plasmon lies under 5 eV.", "At 633 nm, depending on the polarisation, it reflects 51% along a, 54% along b and 54% along c, a contrast of 3 points.", "Between 0.5 and 5 eV, a small sphere of it in water absorbs with its most prominent peak at 3.93 eV, where its cross-section for each volume is 48 μm² per μm³ and ε is 0.12 + 5.3i for the polarisation that absorbs most. The sphere's plasmon needs ε₁ near −3.5 and a small ε₂.", "From 0.66 eV to 1.95 eV, ε₁ is negative for one polarisation and positive for another, and that is the widest of several such stretches. But to count as hyperbolic it has to be larger in size than ε₂ in both, and no such range is 0.05 eV wide. Within that stretch it comes nearest at 1.00 eV, where ε is −6.3 + 21i along a, 3.9 + 49i along b and 6.2 + 27i along c."]}, "run_times": {"this_property": ["r²SCAN single point with independent-particle optics (18 atoms, 288 k-points, 136 empty bands): 20 min on 16 vCPUs (AMD EPYC)."]}}